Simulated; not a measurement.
{"formula": "TiMnRuRh", "space_group": "F-43m", "property": "magnetic ground state among collinear orders", "method": {"name": "r²SCAN", "program": "dft", "known_error": "On metals of V to Ni other than oxides and halides in our tests, it told rightly whether a magnet has a net moment or is an antiferromagnet in 82 of 96, made strong magnets' net moments 14% too large on average, and gave moments to 13 of 22 that have no magnetic order. Its competing phases and elements may have used any of our builds. Put on one zero, their energies agreed within 0.13 meV per atom in nine of ten, but about one magnetic run in fifty ended in another state."}, "notes": ["The moments are spins alone, and a site's is that within a sphere whose radius is about 0.4 of its atom's shortest bond.", "Plain r²SCAN's moments in the antiferromagnetic metals that we tested were about right where the measured ones are large, but 1 to 2 μB too high where those are about 2 μB or less. Plain r²SCAN also gives moments, small or large, to many metals that have no magnetic order."], "caution": "Some of these results are doubtful; see the notes after them.", "structure": {"cell": {"a": 6.099}, "sites": [["Ti", "4a", 0, 0, 0], ["Mn", "4b", 0.5, 0.5, 0.5], ["Ru", "4c", 0.25, 0.25, 0.25], ["Rh", "4d", 0.75, 0.75, 0.75]], "relaxed_in": "r²SCAN", "starting_structure": "a calculated one from the Alexandria database"}, "values": {"magnetic_order": "antiferromagnetic", "kind_of_order_is_decided_in_this_method": true, "net_moment_μB_per_formula_unit": 0.0, "site_moments_μB": {"Ti": [0.07, -0.07], "Mn": [3.83, -3.83], "Ru": [0.19, -0.19], "Rh": [0.24, -0.24]}, "list_of_orders": [{"order": "the ground state's order (spins opposed in half of the Mn–Mn pairs at 4.31 Å and all at 6.10 Å)", "energy_meV_per_magnetic_atom": -8.8}, {"order": "parallel spins", "energy_meV_per_magnetic_atom": 0}, {"order": "spins opposed in 2/3 of the Mn–Mn pairs at 4.31 Å and 1/3 at 6.10 Å", "energy_meV_per_magnetic_atom": 44}, {"order": "spins opposed in 2/3 of the Mn–Mn pairs at 4.31 Å and none at 6.10 Å", "energy_meV_per_magnetic_atom": 70}]}, "ground_state": {"method": "r²SCAN", "program": "dft", "energy_above_hull_meV_per_atom": 56}, "notes_on_the_results": {"notes": ["By their coarse meshes of k-points, the list's energies can be several meV off.", "Spins are opposed in half of the Mn–Mn pairs at 4.31 Å and in all at 6.10 Å. The spins form alternating (111) layers, 3.5 Å apart.", "This is the lowest state found from five collinear starts. The list's distances and energies, per Mn, are from rougher runs with fewer k-points, on the structure relaxed from parallel spins. With the two compared states relaxed and with the full k-points, this state lies 11.2 meV per Mn below parallel spins.", "In its magnetic order, a distortion strains the crystal by up to 0.3% and shifts atoms by up to 0.02 Å, which is averaged out in the structure that is given."]}}